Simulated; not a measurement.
{"formula": "HfAsS", "space_group": "Immm", "property": "Bader charges", "method": {"name": "r²SCAN, with Bader's analysis of the density", "program": "our DFT code", "known_error": "In our tests on over 100 crystals, our DFT code's and VASP's mean charges of an element differed by 0.01 e in the median, and by about 0.3 e at most, in perchlorates, where our DFT code's match a calculation with all the electrons."}, "notes": ["A Bader charge is not an oxidation state: in a salt it's usually smaller, and in an alloy it also counts how the atoms share the space.", "Our own script averages the atoms' charges, and gives any maximum of the density on a bond between two like atoms of a non-metal or metalloid to those atoms.", "Electrons between the atoms, as in an electride, count as an atom's unless the density has a maximum there.", "The values leave out spin–orbit coupling."], "structure": {"cell": {"a": 3.61, "b": 5.084, "c": 12.357}, "sites": [["Hf", "4i", 0, 0, 0.3619], ["As", "4g", 0, 0.2361, 0], ["S", "4j", 0.5, 0, 0.2133]], "relaxed_in": "r²SCAN", "starting_structure": "a calculated one from the Alexandria database"}, "values": {"mean_charges_e": {"Hf": 2.0, "As": -0.84, "S": -1.16}, "mean_basin_volumes_Å3": {"Hf": 12.7, "As": 22.3, "S": 21.7}}, "ground_state": {"method": "r²SCAN", "program": "our DFT code", "energy_above_hull_meV_per_atom": 0, "magnetic_order": "none"}, "repeats": [{"of": "Bader's analysis", "report": ["The program critic2 divided VASP's r²SCAN density of our DFT code's structure among the atoms by Bader's method.", "Bader charges, in e, as each element's mean: Hf +1.95, As −0.82 and S −1.13."]}], "run_times": {"this_property": ["Our DFT code, r²SCAN single point with Bader charges (6 atoms, 800 k-points): 26 s on 4 vCPUs (AMD EPYC)."]}}